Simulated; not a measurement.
{"material": "amorphous SiO₂/largely crystalline HfO₂ with an oxide layer of 75% Dy and 25% Sc", "family": "dipole layers between amorphous silica and largely crystalline hafnia", "design": {"dopant": "Sc", "codopant": "Dy", "share": 75}, "added_cations_1e14_per_cm2": {"Dy": 5.44, "Sc": 1.81}, "method": "Learned potentials made this structure. NEP89 quenched the two films, and PET-MAD relaxed them, and then, with every mass set to 25 u, melted the middle of the stack at 5000 K, held it at 3200 K for 4.5 ps, cooled it to 1400 K in 9 ps and then to 100 K, and relaxed it. r²SCAN in our DFT code at 500 eV (PAW, Γ point, dipole correction) then relaxed it for up to 12 steps, towards 0.12 eV/Å. Atoms tagged 0 stayed where the potentials put them, and those tagged 2 moved as one body. The undoped stacks' and crystalline oxides' values were calculated beforehand in our DFT code, with the same PAW files. A threshold shift is the vacuum step of a blank, which is the same stack with a layer of HfO₂, less this stack's. The learned potential is poor for open 4f shells, so it melted Y in place of Dy, and only the DFT relaxation tells the two apart. There Dy is trivalent, with its 4f electrons held in the core, so their levels are left out of the gap.", "check_against_measurements": "This method missed its check: for six elements, differences between mean shifts were 0.32 V off, where 0.25 was allowed and predicting no change gives 0.44. That supports a large change's direction, and not its size. The other quantities are unchecked. Measured with Dy alone, in other stacks: about −0.25 V from a 1 nm cap, of which an unknown share reached the interface (Van Elshocht et al., Journal of Vacuum Science and Technology B 27, 209, 2009). Measured with Sc alone, in other stacks: −0.05 V for a whole film of its oxide, with fixed charge taken out (Adachi et al., ECS Transactions 11(4), 157, 2007).", "limits": "There is no silicon channel, gate metal or fixed charge, and the layer was put at the interface by hand. The potentials have no explicit long-range electrostatics. PET-MAD's energies favour large dipoles more than r²SCAN's do, so it probably exaggerates differences between layers. The slab's free faces can set its gap. The melt's height is fixed by an assumed volume for each oxide, which the added thickness mostly repeats.", "note": "This is one small glass. Its step scatters from glass to glass by 0.6 to 1.2 V, depending on the layer, so only the mean of many is a prediction. A state's shares are as our DFT code divides it among the atoms, and another division would give other shares.", "caution": "Some of these results are doubtful; see the notes after them.", "zero_of_the_shifts": "The blank only adds HfO₂ to HfO₂, which should shift nothing, yet its vacuum step lies 0.26 ± 0.05 V from that of the stack with no layer, for an unknown cause. So the zero of these shifts is unsure by about that much, and those from the blank were mostly more negative than the measured ones.", "threshold_shift_of_all_cells_V": {"mean": -0.432, "standard_error": 0.078, "cells": 127, "mean_from_the_stack_with_no_layer": -0.169}, "r2SCAN": {"vacuum_step_hafnia_less_silica_eV": -1.554, "slab_gap_eV": 4.198, "highest_filled_state_shares": {"O": 0.96, "Si": 0.0, "Hf": 0.03, "Dy": 0.01, "Sc": 0.0}, "lowest_empty_state_shares": {"O": 0.4, "Si": 0.0, "Hf": 0.59, "Dy": 0.01, "Sc": 0.01}, "threshold_shift_V": 0.053, "largest_force_left_eV_per_angstrom": 0.101, "dopants": {"Dy": {"effective_coordination_number": 5.11, "oxygen_bond_angstrom": 2.259, "share_of_its_oxygens_on_Si": 0.46, "share_of_its_oxygens_on_Hf": 0.62}, "Sc": {"effective_coordination_number": 5.3, "oxygen_bond_angstrom": 2.114, "share_of_its_oxygens_on_Si": 0.45, "share_of_its_oxygens_on_Hf": 0.64}}, "Si_O_Si_bridges": 41, "oxygens_on_one_Si": 14, "O_O_bonds": 0}, "structure_from_the_learned_potentials": {"cell_angstrom": [10.5, 10.5, 29.0], "elements": "O Si O O O O Si O O O Si O O O Si O O Si O Si O Si O O O Si O Si Si O Si Si O O O O Si O O O O O Si O O O O O Si Si Si Si O O O O O O O O Si O O Si Si Si O O Si O Si O O Hf O Hf Hf Hf Hf O Hf O Hf Hf O O Hf O Hf O Hf O Hf O O Hf O O O Hf O Hf O O O O O O O O O O Hf O O O O O O O O O O O Hf Hf Hf O Hf O O Hf O O O O Hf O Hf O Hf O O O Dy O Dy O Dy Dy O Dy Sc O O O Dy O O Sc O O O O", "tags": "01010000100110100100010101110100001000111101111011010101101111101001001111221122122112121211222211111221222112212122211112221221111212111222212111111111111111111111", "positions_angstrom": [[2.121, 7.28, 5.166], [6.544, 9.509, 9.652], [10.264, 1.556, 7.901], [4.262, 3.587, 13.255], [2.691, 8.242, 7.655], [8.355, 8.876, 6.72], [4.831, 10.38, 6.049], [0.05, 10.174, 5.94], [8.067, 2.587, 10.94], [6.27, 8.581, 8.288], [0.687, 0.964, 6.677], [3.047, 8.128, 10.74], [1.312, 2.962, 9.971], [10.127, 7.461, 5.537], [1.888, 7.05, 11.098], [0.096, 8.623, 7.952], [5.405, 4.219, 6.315], [5.994, 4.784, 9.874], [1.073, 3.748, 7.505], [0.381, 2.865, 8.66], [3.674, 9.359, 5.471], [8.746, 3.962, 10.398], [3.021, 3.514, 5.642], [7.713, 8.954, 10.638], [0.8, 4.905, 5.182], [4.981, 5.054, 12.929], [8.0, 1.047, 16.304], [6.758, 1.846, 15.579], [0.868, 6.426, 5.749], [5.966, 3.185, 9.587], [1.425, 3.586, 5.93], [3.498, 0.993, 8.272], [4.831, 1.484, 5.575], [4.603, 10.494, 7.642], [6.845, 0.619, 9.43], [6.742, 6.724, 6.558], [9.913, 8.779, 6.49], [4.023, 2.496, 7.874], [3.216, 0.376, 9.76], [2.053, 5.39, 11.155], [6.915, 9.339, 13.318], [7.61, 5.098, 10.143], [6.857, 8.356, 6.802], [5.281, 5.155, 11.306], [1.118, 7.467, 12.455], [9.528, 3.686, 9.033], [6.384, 5.131, 13.824], [1.055, 6.288, 7.368], [2.711, 3.159, 13.699], [7.402, 4.79, 15.083], [1.317, 7.613, 8.258], [8.045, 8.787, 12.239], [0.813, 2.128, 5.527], [8.354, 7.227, 12.523], [2.126, 0.716, 7.42], [5.649, 1.531, 11.604], [3.307, 10.165, 12.288], [6.137, 9.443, 5.806], [0.02, 9.983, 15.167], [1.004, 7.189, 9.762], [3.673, 9.654, 10.803], [10.04, 4.463, 11.415], [1.644, 3.138, 12.445], [5.452, 5.758, 6.929], [6.62, 1.924, 10.421], [3.242, 7.932, 6.137], [4.287, 6.706, 6.322], [5.214, 9.357, 10.541], [4.372, 2.923, 6.331], [5.309, 5.519, 8.535], [1.178, 4.02, 11.206], [3.913, 6.164, 13.401], [1.951, 5.496, 16.984], [7.79, 5.812, 18.438], [2.614, 3.453, 21.813], [4.365, 4.867, 22.299], [2.7, 6.579, 14.99], [9.833, 3.436, 19.694], [4.364, 10.114, 22.312], [6.119, 5.979, 22.019], [6.191, 8.538, 19.657], [9.613, 3.449, 21.817], [0.864, 4.865, 22.299], [2.441, 8.798, 19.538], [2.628, 0.171, 18.259], [2.614, 0.727, 22.017], [9.608, 8.524, 19.695], [4.363, 8.74, 23.784], [10.245, 8.387, 16.327], [7.86, 3.492, 23.772], [0.672, 0.785, 18.281], [0.582, 2.196, 16.952], [9.615, 2.198, 23.401], [2.614, 8.701, 21.829], [4.361, 3.495, 23.77], [0.865, 10.113, 22.312], [1.02, 2.152, 19.744], [7.899, 7.255, 19.928], [3.536, 3.194, 17.899], [0.969, 6.274, 18.583], [1.261, 8.317, 17.764], [7.866, 4.865, 22.302], [0.864, 6.299, 23.83], [6.0, 7.042, 18.283], [4.365, 1.056, 23.829], [6.111, 3.455, 21.815], [6.112, 8.702, 21.829], [4.327, 4.575, 20.155], [7.932, 4.383, 20.097], [0.865, 1.055, 23.831], [0.867, 3.494, 23.77], [9.613, 9.854, 18.006], [2.615, 7.446, 23.408], [6.331, 9.536, 17.867], [7.87, 6.299, 23.833], [9.614, 0.722, 22.021], [6.116, 0.727, 22.019], [0.745, 9.963, 20.129], [1.037, 4.692, 20.043], [6.866, 3.438, 15.799], [0.714, 7.447, 20.194], [9.616, 5.977, 22.015], [9.612, 8.698, 21.828], [4.364, 6.3, 23.828], [5.941, 3.279, 19.744], [7.863, 10.112, 22.315], [6.115, 2.203, 23.4], [9.528, 7.151, 18.026], [2.786, 3.12, 19.781], [7.813, 9.859, 20.096], [2.864, 1.639, 14.167], [2.615, 2.204, 23.398], [4.372, 9.357, 20.066], [2.613, 5.979, 22.014], [2.537, 8.486, 14.749], [9.122, 1.751, 19.018], [7.803, 0.451, 18.212], [7.865, 1.054, 23.834], [9.616, 7.445, 23.408], [0.865, 8.74, 23.784], [6.116, 7.448, 23.41], [4.315, 1.912, 20.005], [7.86, 8.739, 23.786], [2.97, 6.897, 19.072], [6.254, 7.921, 16.193], [2.043, 4.345, 14.621], [4.916, 0.85, 13.417], [8.284, 8.661, 15.75], [1.382, 9.643, 13.466], [0.361, 4.103, 16.091], [9.723, 4.679, 18.076], [9.899, 6.147, 13.24], [4.33, 1.314, 17.825], [8.973, 4.609, 14.647], [6.216, 4.518, 18.246], [7.05, 1.386, 14.065], [4.215, 5.523, 17.895], [0.352, 6.798, 15.175], [6.308, 1.748, 18.5], [8.458, 10.279, 14.466], [7.379, 5.964, 16.243], [5.273, 1.258, 15.946], [9.381, 9.666, 12.729], [4.355, 6.72, 16.076]]}, "structure_after_r2SCAN": {"cell_angstrom": [10.5, 10.5, 29.0], "elements": "O Si O O O O Si O O O Si O O O Si O O Si O Si O Si O O O Si O Si Si O Si Si O O O O Si O O O O O Si O O O O O Si Si Si Si O O O O O O O O Si O O Si Si Si O O Si O Si O O Hf O Hf Hf Hf Hf O Hf O Hf Hf O O Hf O Hf O Hf O Hf O O Hf O O O Hf O Hf O O O O O O O O O O Hf O O O O O O O O O O O Hf Hf Hf O Hf O O Hf O O O O Hf O Hf O Hf O O O Dy O Dy O Dy Dy O Dy Sc O O O Dy O O Sc O O O O", "tags": "01010000100110100100010101110100001000111101111011010101101111101001001111221122122112121211222211111221222112212122211112221221111212111222212111111111111111111111", "positions_angstrom": [[2.121, 7.28, 5.166], [6.57, 9.523, 9.632], [10.264, 1.556, 7.901], [4.289, 3.695, 13.159], [2.691, 8.242, 7.655], [8.355, 8.876, 6.72], [4.831, 10.38, 6.049], [0.05, 10.174, 5.94], [8.085, 2.584, 10.902], [6.27, 8.581, 8.288], [0.687, 0.964, 6.677], [3.099, 8.143, 10.713], [1.318, 2.942, 9.964], [10.127, 7.461, 5.537], [1.957, 7.053, 11.074], [0.096, 8.623, 7.952], [5.405, 4.219, 6.315], [6.034, 4.785, 9.822], [1.073, 3.748, 7.505], [0.381, 2.865, 8.66], [3.674, 9.359, 5.471], [8.758, 3.964, 10.372], [3.021, 3.514, 5.642], [7.719, 8.971, 10.637], [0.8, 4.905, 5.182], [4.982, 5.164, 12.806], [8.164, 1.274, 16.046], [6.878, 2.0, 15.332], [0.868, 6.426, 5.749], [6.052, 3.201, 9.474], [1.425, 3.586, 5.93], [3.498, 0.993, 8.272], [4.831, 1.484, 5.575], [4.603, 10.494, 7.642], [6.894, 0.619, 9.374], [6.742, 6.724, 6.558], [9.913, 8.779, 6.49], [4.023, 2.496, 7.874], [3.214, 0.378, 9.76], [2.062, 5.388, 11.128], [6.984, 9.332, 13.377], [7.637, 5.114, 10.13], [6.857, 8.356, 6.802], [5.268, 5.18, 11.198], [1.184, 7.506, 12.414], [9.534, 3.699, 9.005], [6.389, 5.275, 13.661], [1.055, 6.288, 7.368], [2.759, 3.263, 13.643], [7.451, 4.918, 14.865], [1.317, 7.613, 8.258], [8.055, 8.781, 12.231], [0.813, 2.128, 5.527], [8.322, 7.217, 12.497], [2.126, 0.716, 7.42], [5.603, 1.577, 11.461], [3.358, 10.176, 12.289], [6.137, 9.443, 5.806], [0.105, 10.3, 14.928], [1.031, 7.21, 9.769], [3.714, 9.672, 10.793], [10.057, 4.456, 11.378], [1.654, 3.145, 12.425], [5.452, 5.758, 6.929], [6.649, 1.937, 10.336], [3.242, 7.932, 6.137], [4.287, 6.706, 6.322], [5.25, 9.392, 10.532], [4.372, 2.923, 6.331], [5.309, 5.519, 8.535], [1.188, 4.016, 11.18], [3.905, 6.291, 13.221], [2.179, 5.731, 16.756], [8.02, 6.059, 18.185], [2.846, 3.717, 21.533], [4.596, 5.131, 22.018], [2.736, 6.667, 14.871], [10.054, 3.657, 19.432], [4.596, 10.378, 22.032], [6.35, 6.243, 21.738], [6.421, 8.779, 19.355], [9.845, 3.713, 21.537], [1.096, 5.128, 22.018], [2.682, 9.056, 19.287], [2.842, 0.415, 18.005], [2.846, 0.991, 21.736], [9.856, 8.775, 19.415], [4.595, 9.004, 23.504], [10.607, 8.582, 16.046], [8.092, 3.756, 23.491], [0.892, 1.029, 18.02], [0.749, 2.466, 16.733], [9.847, 2.462, 23.12], [2.845, 8.965, 21.548], [4.592, 3.759, 23.489], [1.097, 10.376, 22.032], [1.257, 2.409, 19.472], [8.127, 7.506, 19.645], [3.811, 3.451, 17.639], [1.214, 6.521, 18.369], [1.497, 8.579, 17.568], [8.098, 5.129, 22.022], [1.096, 6.563, 23.549], [6.219, 7.274, 17.996], [4.597, 1.32, 23.549], [6.343, 3.718, 21.534], [6.344, 8.966, 21.549], [4.557, 4.84, 19.877], [8.153, 4.642, 19.837], [1.097, 1.319, 23.55], [1.099, 3.757, 23.489], [9.85, 10.094, 17.72], [2.846, 7.71, 23.128], [6.603, 9.739, 17.567], [8.102, 6.562, 23.552], [9.846, 0.986, 21.741], [6.348, 0.991, 21.738], [0.97, 10.218, 19.861], [1.254, 4.937, 19.774], [6.88, 3.588, 15.588], [0.952, 7.692, 19.963], [9.847, 6.241, 21.734], [9.844, 8.962, 21.547], [4.596, 6.564, 23.548], [6.164, 3.53, 19.468], [8.095, 10.376, 22.034], [6.346, 2.467, 23.119], [9.81, 7.386, 17.783], [3.01, 3.398, 19.5], [8.045, 10.102, 19.819], [2.961, 1.771, 14.152], [2.847, 2.467, 23.118], [4.62, 9.631, 19.773], [2.845, 6.243, 21.733], [2.055, 8.542, 14.82], [9.34, 1.973, 18.786], [8.034, 0.678, 17.963], [8.097, 1.317, 23.554], [9.848, 7.709, 23.128], [1.096, 9.004, 23.504], [6.348, 7.712, 23.13], [4.51, 2.164, 19.75], [8.092, 9.003, 23.505], [3.211, 7.153, 18.825], [6.514, 8.137, 15.849], [2.113, 4.518, 14.473], [4.928, 1.011, 13.34], [8.581, 8.806, 15.576], [1.309, 9.738, 13.225], [0.363, 4.356, 15.869], [9.881, 4.904, 17.831], [9.95, 6.188, 13.104], [4.529, 1.536, 17.623], [8.997, 4.632, 14.409], [6.451, 4.76, 17.986], [7.129, 1.521, 13.822], [4.463, 5.798, 17.632], [0.316, 6.709, 15.08], [6.53, 1.96, 18.277], [8.615, 10.434, 14.349], [7.526, 6.138, 15.965], [5.427, 1.361, 15.734], [9.444, 9.631, 12.61], [4.465, 7.032, 15.794]]}, "notes_on_the_results": {"known_limit": "Where our DFT code holds a lanthanide's 4f shell in the core, it uses pslibrary's PAW files with an added f projector. That projector was set by agreement with VASP, so a repeat in VASP isn't wholly independent. "}, "run_times": ["melt and quench of 2 cells with the learned potential PET-MAD, 64 runs (164 atoms): 2,870 to 5,125 s each on 4 vCPUs (AMD EPYC).", "r²SCAN relaxation in our DFT code, 128 runs (164 atoms): 122 to 1,159 s each on 16 vCPUs (AMD EPYC, Intel Xeon).", "HSE06 single point in our DFT code, 4 runs (164 atoms): 461 to 818 s each on 16 vCPUs (AMD EPYC, Intel Xeon)."]}